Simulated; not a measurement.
{"formula": "TaRhS4", "space_group": "Pmn2_1", "property": "band gap under pressure", "method": {"name": "r²SCAN+rVV10, from cells of slightly less and more volume with the shape and atoms relaxed, at 0 K", "program": "dft", "known_error": "In our tests of r²SCAN on nine mostly stiff crystals without moments, the gap's dE/d ln V was on average 1.0 eV from the measured one and its dE/dP 7 meV per GPa, though a soft crystal's error per GPa can be many times that."}, "notes": ["Its molecules, chains or layers are only weakly bound to one another, so the modulus, and any slope per GPa, is rough.", "The slopes leave out spin–orbit coupling, which can change them."], "caution": "The crystal's structure or ground state is in some doubt; see the notes after the results.", "values": {"gap_slope_with_pressure_meV_per_GPa": -42.1, "gap_slope_with_log_volume_eV": 1.45, "least_direct_gap_slope_with_log_volume_eV": 1.61, "hydrostatic_bulk_modulus_GPa": 34.4}, "structure": {"cell": {"a": 3.447, "b": 11.398, "c": 11.79}, "sites": [["Rh", "2a", 0, 0.0347, 0], ["Rh", "2a", 0, 0.2357, 0.498], ["Ta", "2a", 0, 0.5527, 1.001], ["Ta", "2a", 0, 0.7535, 0.4986], ["S", "2a", 0, 0.057, 0.3955], ["S", "2a", 0, 0.1907, 0.8635], ["S", "2a", 0, 0.3528, 0.1108], ["S", "2a", 0, 0.3907, 0.636], ["S", "2a", 0, 0.5535, 0.3899], ["S", "2a", 0, 0.7018, 0.8675], ["S", "2a", 0, 0.8563, 0.102], ["S", "2a", 0, 0.9039, 0.6311]], "relaxed_in": "r²SCAN+rVV10", "starting_structure": "a guess, made by putting other elements into another crystal's structure, and relaxing or resizing it with learned potentials"}, "ground_state": {"method": "r²SCAN+rVV10", "program": "dft", "energy_above_hull_meV_per_atom": 0, "band_gap_eV": 0.52, "band_gap_with_spin_orbit_eV": 0.52, "magnetic_order": "none"}, "notes_on_the_results": {"notes": ["With 2% less and more volume (steps of 0.02 in ln V), and the shape and atoms relaxed, the pressure changes by +0.77 and −0.60 GPa, which is a bulk modulus of 34.4 GPa. Each 1% of volume changes a by 0.08%, b by 0.13% and c by 0.79%.", "The r²SCAN+rVV10 gap changes by −30 meV when squeezed and by +28 meV when stretched, so dE/d ln V is 1.45 eV and dE/dP is −42.1 meV per GPa.", "The least direct gap changes by −33 meV when squeezed and by +31 meV when stretched, so its dE/d ln V is 1.61 eV and its dE/dP is −46.8 meV per GPa.", "The remaining notes are on the crystal's structure and ground state.", "At its size, the gap in r²SCAN+rVV10 is typically 20 to 40% too narrow, by our tests, and can be under half the real one."]}, "run_times": {"this_property": ["r²SCAN+rVV10 relaxation in a fixed cell, 6 runs (24 atoms, 96 k-points): from 28 s (3 steps) to 61 s (7 steps) on 16 vCPUs (AMD EPYC), summing to 4.1 min.", "r²SCAN+rVV10 single point with band energies, 3 runs (24 atoms, 48 k-points, bands at 26 k-points): 14 to 18 s each on 16 vCPUs (AMD EPYC), summing to 48 s.", "Together these used 79 vCPU-minutes."]}}